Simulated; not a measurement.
{"formula": "MgMo2O5", "space_group": "Cmcm", "property": "lattice thermal conductivity", "of": {"temperature_K": 300}, "method": {"name": "the phonons' Boltzmann equation with three-phonon, four-phonon and isotope scattering but none by spins, and wave-like tunnelling between branches, on forces from r²SCAN+U", "program": "The DFT code, phono3py 4.13 and FourPhonon 1.3, with our own scripts for the force constants", "known_error": "In our test of r²SCAN near 300 K on 44 crystals that are bonded in three dimensions, it lay typically 13% above single crystals' measured values and 50% above polycrystals', and one in ten was off by a factor of 2. None of those was a metal or a magnet, or held hydrogen."}, "notes": ["The crystal is taken as perfectly ordered, and any mixing of its elements on one kind of site, as in a solid solution, would usually lower the conductivity, and greatly if their masses differ widely.", "The conductivity is a mean over directions, for the perfect lattice as it is at 0 K, whether or not that survives to this temperature.", "The force constants were fitted to the forces in 46 randomly displaced supercells, with Born charges found by perturbation theory with PBEsol+U, on the crystal as relaxed in that, with a U of 4.38 eV on Mo.", "The strongest bonds set the cubic forces' share, which says little of a loosely held atom.", "The carriers' medians are weighted by the heat that each mode carries, and that of the free path needn't be the product of the other two. These medians follow whichever modes still carry the heat, so more scattering can raise them.", "Branches are counted from the lowest at each wavevector.", "The phonons' mesh has 550 wavevectors, and a listed mode's share of the heat is that of all its equivalent wavevectors together. The modes nearest Γ also stand for the longer waves that the mesh misses, so their shares, and those of the lowest frequencies, depend on the mesh. The four-phonon rates are sampled at random, so the lifetime and share of a mode that is scattered mostly that way can be far off.", "Tunnelling between branches is in the conductivity, and is left out of the shares of the heat and of the medians.", "The grains' walls are taken to scatter every phonon. The values by axis within one grain have the bulk crystal's tunnelling.", "An element's sites are numbered in the order in which the structure lists them.", "The heat capacity and the diffusivity too are the vibrations' alone.", "Wavevectors q are in the reciprocal axes of the conventional cell. After ≡ comes the shortest equivalent one.", "The remaining notes are on the crystal's structure and ground state.", "The gap in r²SCAN+U may be too narrow, but a U on Mo or W can also open a gap in a crystal that is really a metal.", "r²SCAN+U can choose the wrong magnetic order, or give one to a crystal that really has none."], "caution": "The crystal's structure or ground state is in some doubt; see the notes after the results.", "values": {"conductivity_W_per_m_K": 6.7, "conductivity_by_axis_W_per_m_K": {"a": 7.4, "b": 5.9, "c": 6.7}, "isotopically_pure_conductivity_W_per_m_K": 6.8, "conductivity_in_100_nm_grains_W_per_m_K": 4.4, "conductivity_by_axis_within_one_100_nm_grain_W_per_m_K": {"a": 5.1, "b": 3.7, "c": 4.2}, "frequency_below_which_heat_is_carried_in_100_nm_grains_cm-1": {"50%": 96, "90%": 437}, "percent_of_heat_by_the_lowest_three_branches_in_100_nm_grains": 51, "lattice_thermal_diffusivity_mm2_per_s": 2.7, "isochoric_heat_capacity_MJ_per_m3_K": 2.49, "heat_carriers": {"median_free_path_nm": 36, "median_speed_km_per_s": 3.4, "median_lifetime_ps": 8.3, "percent_of_heat_capacity_that_carries_half_the_heat": 0.67}, "frequency_below_which_heat_is_carried_cm-1": {"50%": 66, "90%": 295}, "percent_of_heat_by_frequency_cm-1": {"0 to 50": 38, "50 to 100": 30, "100 to 150": 13, "150 to 200": 5, "200 to 250": 2, "250 to 300": 3, "300 to 350": 2, "350 to 400": 1, "400 to 450": 1, "450 to 500": 1, "over 500": 4}, "percent_of_heat_by_branch": {"1": 29, "2": 22, "3": 16, "4": 5, "5": 6, "6": 3, "7 to 48": 19}, "modes_that_carry_the_most_heat": [{"branch": 1, "at": "q = (0, 0, 1/5)", "equivalent_wavevectors": 2, "frequency_cm-1": 23, "speed_km_per_s": 3.5, "lifetime_ps": 200, "percent_of_heat": 4.7}, {"branch": 1, "at": "q = (1/11, 1/5, 1/5)", "equivalent_wavevectors": 8, "frequency_cm-1": 43, "speed_km_per_s": 3.6, "lifetime_ps": 41, "percent_of_heat": 3.7}, {"branch": 2, "at": "q = (1/11, 0, 0)", "equivalent_wavevectors": 2, "frequency_cm-1": 29, "speed_km_per_s": 3.6, "lifetime_ps": 100, "percent_of_heat": 3.5}, {"branch": 3, "at": "q = (0, 1/5, 0)", "equivalent_wavevectors": 2, "frequency_cm-1": 49, "speed_km_per_s": 7.4, "lifetime_ps": 30, "percent_of_heat": 3.3}, {"branch": 2, "at": "q = (0, 1/5, 1/5)", "equivalent_wavevectors": 4, "frequency_cm-1": 36, "speed_km_per_s": 3.8, "lifetime_ps": 59, "percent_of_heat": 3.1}, {"branch": 1, "at": "q = (0, 1/5, 1/5)", "equivalent_wavevectors": 4, "frequency_cm-1": 28, "speed_km_per_s": 3.1, "lifetime_ps": 82, "percent_of_heat": 2.9}, {"branch": 1, "at": "q = (0, 1/5, 0)", "equivalent_wavevectors": 2, "frequency_cm-1": 16, "speed_km_per_s": 2.4, "lifetime_ps": 210, "percent_of_heat": 2.5}, {"branch": 1, "at": "q = (1/11, 0, 0)", "equivalent_wavevectors": 2, "frequency_cm-1": 21, "speed_km_per_s": 2.9, "lifetime_ps": 110, "percent_of_heat": 2.5}], "heat_capacity_weighted_anharmonic_linewidth_percent_of_frequency": 3.0, "cubic_forces_at_classical_thermal_displacements_percent_of_harmonic": 15, "four_phonon_percent_of_heat_carrying_phonons_scattering": 15, "tunnelling_percent_of_conductivity": 7}, "structure": {"cell": {"a": 3.812, "b": 10.216, "c": 10.335}, "sites": [["Mg", "4c", 0, 0.1883, 0.25], ["Mo", "8f", 0, 0.1332, 0.5689], ["O", "4c", 0, 0.7693, 0.25], ["O", "8f", 0, 0.0448, 0.1152], ["O", "8f", 0, 0.3113, 0.0607]], "relaxed_in": "r²SCAN+U (U = 2.7 eV on Mo)", "starting_structure": "a calculated one from the Alexandria database"}, "ground_state": {"method": "r²SCAN+U", "program": "dft", "energy_above_hull_meV_per_atom": 95, "magnetic_order": "antiferromagnetic"}, "notes_on_the_results": {"notes": ["The forces are those of the antiferromagnetic state that was calculated, at 0 K. Its spins or orbitals then have less symmetry than the crystal, so the fit averages the force constants over their domains, and misses the harmonic forces by 0.7%. Heat that the spins carry is left out, and so is their scattering of phonons. That scattering would lower the lattice's part, above all where the spins are disordered. In our test at 300 K, MnF₂, MnO and MnTe, and NiO and Fe₂O₃ with a U, came out at 0.7 to 1.4 times their measured conductivities, but Cr₂O₃ at 3.4 times.", "The conductivity would be 20% higher without four-phonon scattering, and unchanged in the relaxation-time approximation.", "Our own correction for the longest sound waves, which phono3py's mesh samples poorly, gives 15% of the conductivity.", "Tunnelling isn't calculated again for the mean values without four-phonon scattering, with one isotope of each element and in grains, but is held at 0.47 W/(m K).", "By the fitted force constants, the lowest optical mode at Γ is 84 cm⁻¹, moving the atoms mostly along b, with 70% of its kinetic energy on Mo and 29% on O (16% on O3 and 11% on O2); and the lowest mode of the waves that double the cell, at the zone-boundary point q = (1, 0, 0) ≡ (0, 1, 0), is 55 cm⁻¹, moving the atoms mostly along a, with 69% of its kinetic energy on Mo, 21% on O and 11% on Mg.", "A separate calculation of its harmonic spectrum, by frozen waves, found no imaginary mode at its own wavevectors.", "The remaining notes are on the crystal's structure and ground state.", "A U works against bonds between atoms of Mo or W, and favours moments in their place: in our tests with r²SCAN, it removed the pairs of MoO₂'s measured structure, and took the real La₂Mo₂O₇ from 9 to 67 meV per atom above the hull. Here such atoms have moments and lie near enough to bond, so those moments, the structure and any gap may be false, and the crystal may seem more stable than it is."]}, "run_times": {"this_property": ["Drawing of randomly displaced supercells: 2 s on 4 vCPUs (Intel Xeon).", "r²SCAN+U single point, 50 runs (spin-polarised): from 58 s (96 atoms, 6 k-points) to 34 min (160 atoms, 2×2×2 k-mesh) on 16 vCPUs (AMD EPYC), summing to 2.8 h.", "PBEsol+U single point, 3 runs (32 atoms, spin-polarised): from 11 s (36 k-points) to 25 s (108 k-points) on 16 vCPUs (AMD EPYC), summing to 55 s.", "PBEsol+U search for the lowest filling of the orbitals (32 atoms, 6 k-points, spin-polarised, light settings): 79 s on 4 vCPUs (AMD EPYC).", "PBEsol+U relaxation (32 atoms, 36 k-points, spin-polarised, 7 steps): 23 s on 16 vCPUs (AMD EPYC).", "PBEsol+U single point with band energies, 3 runs (32 atoms, 108 k-points, spin-polarised): from 21 s (bands at 10 k-points) to 39 s (bands at 77 k-points) on 16 vCPUs (AMD EPYC), summing to 89 s.", "PBEsol+U DFPT permittivity and Born charges with their ground state (32 atoms, 40 k-points, 48-point k-mesh for the field's response in a reduced basis, spin-polarised): 7.0 min on 16 vCPUs (AMD EPYC).", "phono3py and FourPhonon, phonon Boltzmann transport with three-phonon scattering and randomly sampled four-phonon processes, after a fit of force constants to given forces (16 atoms, 550 three-phonon q-points): 4.6 min on 16 vCPUs (AMD EPYC).", "Together these used 48 vCPU-hours."]}}